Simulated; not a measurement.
{"formula": "Ba3PtSe2", "space_group": "Immm", "property": "dielectric response", "method": {"name": "r²SCAN perturbation theory for the field, and r²SCAN+rVV10 finite displacements for the vibrations, at 0 K", "program": "dft", "known_error": "In our tests against measurements, in r²SCAN, electronic permittivities over 5, in transition metals' compounds, were typically 16% too high (12 crystals), and static ones under 20 in those compounds were 13% off (10, mostly measured at room temperature)."}, "notes": ["The indices and the reflectance, at normal incidence, hold well below the gap and above the vibrations, and the polarisability is by Clausius and Mossotti's relation. A single permittivity is a mean over directions, and the single index and the reflectance follow from the mean electronic permittivity. The principal indices are listed lowest first, and the birefringence is their spread.", "Tensors have x along a and y in the plane of a and b, and a Born tensor is that of the atom at its site's listed position, with a row for each direction of the field. An element's sites are numbered in the structure's order.", "The listed frequencies are harmonic, at Γ and transverse, with each degenerate set given once. Stability away from Γ wasn't calculated.", "The values leave out spin–orbit coupling.", "The remaining notes are on the crystal's structure and ground state.", "The gap in r²SCAN+rVV10 is typically 20 to 30% too narrow, by our tests.", "With spin–orbit coupling a gap in r²SCAN+rVV10 is usually too narrow, so it needn't be nearer the real one than the gap without."], "structure": {"cell": {"a": 4.607, "b": 6.529, "c": 13.842}, "sites": [["Ba", "2a", 0, 0, 0], ["Ba", "4i", 0, 0, 0.3384], ["Pt", "2d", 0.5, 0, 0.5], ["Se", "4j", 0.5, 0, 0.1685]], "relaxed_in": "r²SCAN+rVV10", "starting_structure": "a calculated one from the Alexandria database"}, "values": {"static_permittivity": 14.4, "electronic_permittivity": 6.01, "ionic_permittivity": 8.43, "refractive_index": 2.45, "principal_refractive_indices": [2.435, 2.452, 2.465], "birefringence": 0.03, "reflectance_below_the_gap": 0.177, "electronic_polarisability_Å3_per_formula_unit": 31.1, "static_permittivity_tensor": [[13.6, 0, 0], [0, 15.8, 0], [0, 0, 13.9]], "electronic_permittivity_tensor": [[5.93, 0, 0], [0, 6.08, 0], [0, 0, 6.01]], "born_charges_e": [{"site": "Ba1", "mean": 2.55, "tensor": [[2.26, 0, 0], [0, 3.02, 0], [0, 0, 2.37]]}, {"site": "Ba2", "mean": 2.51, "tensor": [[2.62, 0, 0], [0, 2.25, 0], [0, 0, 2.66]]}, {"site": "Pt", "mean": -2.16, "tensor": [[-2.25, 0, 0], [0, -2.3, 0], [0, 0, -1.93]]}, {"site": "Se", "mean": -2.71, "tensor": [[-2.63, 0, 0], [0, -2.61, 0], [0, 0, -2.88]]}], "infrared_active_frequencies_cm-1": [58, 60, 63, 71, 74, 97, 116, 120, 127], "permittivity_that_each_adds": [0.19, 0.22, 1.9, 0.59, 0.71, 0.61, 1.64, 1.43, 1.14], "other_optical_frequencies_cm-1": [68, 75, 101, 112, 129, 132], "highest_polar_longitudinal_frequency_cm-1": 166}, "ground_state": {"method": "r²SCAN+rVV10", "program": "dft", "energy_above_hull_meV_per_atom": 68, "magnetic_order": "none"}, "notes_on_the_results": {"notes": ["Of the 8.43 that the ions add to the mean permittivity, 1.90 comes from the vibration at 63 cm⁻¹ (kinetic energy 85% Ba and 11% Pt), 1.64 from that at 116 cm⁻¹ (65% Se and 35% Ba) and 1.43 from that at 120 cm⁻¹ (62% Se and 38% Ba). The lowest vibration that adds 0.1 or more is at 58 cm⁻¹ (64% Pt, 24% Ba and 12% Se), and adds 0.19. The polar vibrations' mean frequency, weighted by what each adds and taken over inverse squares, is 84 cm⁻¹.", "The lowest optical vibration's kinetic energy is 64% Pt, 24% Ba and 12% Se, and the highest one's 67% Se and 33% Ba.", "The structure's symmetry forbids piezoelectricity."]}, "run_times": {"this_property": ["r²SCAN+rVV10 finite-difference Γ-point phonons with their ground state (6 atoms, 64 k-points): 29 s on 16 vCPUs (Intel Xeon).", "r²SCAN DFPT permittivity and Born charges with their ground state (6 atoms, 64 k-points, 432-point k-mesh for the density and further k-points of its own for the field's response): 2.2 min on 4 vCPUs (AMD EPYC).", "Together these used 17 vCPU-minutes."]}}